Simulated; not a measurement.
{"formula": "CaYS2", "space_group": "P4/mmm", "property": "plasma frequency and Fermi velocity", "method": {"name": "r²SCAN", "program": "The DFT code and BoltzTraP2 26.3.1", "known_error": "In our tests on 28 metals, its plasma frequencies missed the measured ones by 13% in the median and were mostly too high, most of all in the magnets Fe and FeSn, at 1.7 and 2.6 times the measured."}, "notes": ["BoltzTraP2 interpolated the bands from 540 irreducible k-points. The sums over the Fermi surface are at 300 K, without spin–orbit coupling. The plasma frequency is Drude's, unscreened. All electrons are taken to have one mean free path λ, which isn't calculated. Correlations that make electrons heavier are left out."], "structure": {"cell": {"a": 3.948, "c": 5.588}, "sites": [["Ca", "1a", 0, 0, 0], ["Y", "1d", 0.5, 0.5, 0.5], ["S", "1b", 0, 0, 0.5], ["S", "1c", 0.5, 0.5, 0]], "relaxed_in": "r²SCAN", "starting_structure": "a calculated one, made by putting other elements into a structure from the Materials Project or the Crystallography Open Database and relaxing it with the learned potential PET-OMat"}, "values": {"plasma_frequency_eV": 4.92, "rms_fermi_velocity_1e5_m_per_s": 8.57, "resistivity_times_mean_free_path_1e-16_ohm_m2": 17.7, "lowest_plasma_frequency_eV": 4.74, "highest_plasma_frequency_eV": 5.01, "resistivity_times_mean_free_path_along_best_axis_1e-16_ohm_m2": 17.2, "resistivity_times_mean_free_path_along_worst_axis_1e-16_ohm_m2": 19.0}, "ground_state": {"method": "r²SCAN", "program": "dft", "energy_above_hull_meV_per_atom": 20, "magnetic_order": "none"}, "notes_on_the_results": {"notes": ["The plasma frequency is 5.01 eV in the ab plane and 4.74 along c, with a root mean square of 4.92. On their own k-mesh, these sums have 0.27 states per eV and atom at the Fermi level.", "The resistivity times λ is 17.2 × 10⁻¹⁶ Ω m² in the ab plane and 19.0 along c, with a harmonic mean of 17.7."]}, "run_times": {"this_property": ["r²SCAN single point with band energies, 5 runs (4 atoms, 490 k-points): from 5 s to 10 s (both of those: bands at 320 k-points) on 4 vCPUs (AMD EPYC), summing to 35 s.", "BoltzTraP2, band interpolation and Boltzmann transport, 3 runs (4 atoms, 2 bands): from 5 s (90 irreducible k-points) to 8 s (540 irreducible k-points) on 4 vCPUs (AMD EPYC), summing to 18 s.", "Together these used 3.5 vCPU-minutes."]}}